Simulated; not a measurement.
{"formula": "Zr6CoRh", "space_group": "I4/mmm", "property": "orbital make-up of the electronic states", "method": {"name": "r²SCAN, with Löwdin's projections of the states", "program": "our DFT code", "known_error": "In our tests on 61 crystals, our DFT code and VASP agreed within 0.05 eV on a centre and 1 point on a share nine times in ten, but another choice of orbitals often changes a share by 10 to 60% of itself, and typically moves a centre by 0.1 eV, or by 0.3 for an early metal's d and 0.7 for a metal's p."}, "notes": ["Our DFT code projects the states on free atoms' orbitals, made orthogonal by Löwdin's method, and our own script averages over energy, so counts and shares are approximate.", "A shell's centre is the mean energy of the middle 80% of its filled states, over all its element's atoms, and its marks are the means around their 10% and 90% points. Its count includes its share of the bonds, so a formally empty shell has one too.", "Energies are from the Fermi level, and states are counted down to −12 eV, or −17 for Zr 4d. A shell may have gaps between its marks, so its centre is a mean and needn't be a level. Weight in a distant band can pull a mark far out, and the centre too.", "Densities of states are of both spins, and are converged to about 5%, except beside narrow peaks and in dips. Those at the Fermi level are averaged over about 0.1 eV, so beside a steep edge they take in its tail.", "The rest of the states lies in shells that aren't named, such as most elements' outer s, or in no orbital, as between the atoms. Most metals' empty p shells aren't projected on, so their neighbours' counts and shares take in part of that weight.", "The remaining notes are on the crystal's structure and ground state.", "r²SCAN puts the magnetic metals Cr, Fe and Co too low in energy beside many of their compounds, so one that has been made can seem unstable, most of all where that element is among its competing phases.", "r²SCAN can give a metal moments that are too large, or that the real one lacks, and can choose the wrong order."], "caution": "The crystal's structure or ground state is in some doubt; see the notes after the results.", "values": {"filled_shells": {"Zr 4d": {"electrons_per_atom": 3.1, "centre_eV": -1.62, "lower_mark_eV": -3.6, "upper_mark_eV": -0.3}, "Co 3d": {"electrons_per_atom": 7.8, "centre_eV": -2.36, "lower_mark_eV": -3.7, "upper_mark_eV": -1.2}, "Rh 4d": {"electrons_per_atom": 8.3, "centre_eV": -3.25, "lower_mark_eV": -4.0, "upper_mark_eV": -1.7}}, "states_at_the_fermi_level_per_eV_per_atom": 0.68, "mean_states_per_eV_per_atom_in_ranges_from_the_fermi_level": {"−1.5 to 0 eV": 1.11, "−0.3 to 0 eV": 0.88, "0 to 0.3 eV": 0.77, "0 to 1.5 eV": 1.04}, "shares_at_the_fermi_level_percent": {"Zr 4d": 71, "Co 3d": 6, "Rh 4d": 6, "the rest": 17}, "states_at_the_fermi_level_per_eV_per_atom_of_its_element": {"Zr 4d": 0.65, "Co 3d": 0.33, "Rh 4d": 0.33}}, "structure": {"cell": {"a": 4.622, "c": 15.019}, "sites": [["Zr", "4e", 0, 0, 0.2488], ["Zr", "8g", 0, 0.5, 0.1079], ["Co", "2a", 0, 0, 0], ["Rh", "2b", 0, 0, 0.5]], "relaxed_in": "r²SCAN", "starting_structure": "a calculated one from the Alexandria database"}, "ground_state": {"method": "r²SCAN", "program": "our DFT code", "energy_above_hull_meV_per_atom": 29, "magnetic_order": "ferromagnetic", "kind_of_order_is_decided_in_this_method": false}, "notes_on_the_results": {"notes": ["Within 1.5 eV of the Fermi level the density of states, per eV and atom and averaged over about 0.1 eV, is highest (1.65) at +1.30 eV. Within 1.5 eV of the Fermi level it is lowest (0.68) at +0.05 eV.", "The remaining notes are on the crystal's structure and ground state.", "The magnetic order is undecided, since the lowest states are too close to rank with confidence."]}, "run_times": {"this_property": ["Our DFT code, r²SCAN single point with density of states (8 atoms, 8×8×8 k-mesh, 15×15×15 k-mesh for the density of states, spin-polarised): 46 s on 16 vCPUs (AMD EPYC)."]}}